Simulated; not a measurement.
{"formula": "Cs3SbO4", "space_group": "Pnma", "property": "dielectric response", "method": {"name": "r²SCAN perturbation theory for the field, and r²SCAN+rVV10 finite displacements for the vibrations, at 0 K", "program": "dft", "known_error": "In our tests against measurements, in r²SCAN, electronic permittivities of main-group and closed-shell compounds were typically 4% too high (65 crystals), and static ones under 20 were 4% off (85, mostly measured at room temperature)."}, "notes": ["The indices and the reflectance, at normal incidence, hold well below the gap and above the vibrations, and the polarisability is by Clausius and Mossotti's relation. A single permittivity is a mean over directions, and the single index and the reflectance follow from the mean electronic permittivity. The principal indices are listed lowest first, and the birefringence is their spread.", "Tensors have x along a and y in the plane of a and b, and a Born tensor is that of the atom at its site's listed position, with a row for each direction of the field. An element's sites are numbered in the structure's order.", "The listed frequencies are harmonic, at Γ and transverse, with each degenerate set given once. Stability away from Γ wasn't calculated.", "The values leave out spin–orbit coupling.", "The remaining notes are on the crystal's structure and ground state.", "The gap in r²SCAN+rVV10 is typically 20 to 30% too narrow, by our tests."], "values": {"static_permittivity": 7.88, "electronic_permittivity": 2.88, "ionic_permittivity": 5.0, "refractive_index": 1.7, "principal_refractive_indices": [1.693, 1.696, 1.7], "birefringence": 0.007, "reflectance_below_the_gap": 0.067, "electronic_polarisability_Å3_per_formula_unit": 18.2, "static_permittivity_tensor": [[8.68, 0, 0], [0, 7.84, 0], [0, 0, 7.12]], "electronic_permittivity_tensor": [[2.87, 0, 0], [0, 2.88, 0], [0, 0, 2.89]], "born_charges_e": [{"site": "Cs1", "mean": 1.4, "tensor": [[1.31, 0, -0.3], [0, 1.5, 0], [-0.2, 0, 1.37]]}, {"site": "Cs2", "mean": 1.3, "tensor": [[1.33, -0.02, 0.02], [0.01, 1.27, 0.05], [-0.01, 0.12, 1.31]]}, {"site": "Sb", "mean": 3.03, "tensor": [[3.07, 0, -0.11], [0, 3.04, 0], [-0.11, 0, 2.98]]}, {"site": "O1", "mean": -1.78, "tensor": [[-1.98, 0, 0.4], [0, -1.49, 0], [0.32, 0, -1.85]]}, {"site": "O2", "mean": -1.81, "tensor": [[-2.16, 0, 0.38], [0, -1.57, 0], [0.4, 0, -1.71]]}, {"site": "O3", "mean": -1.72, "tensor": [[-1.45, 0.04, -0.07], [0.06, -2.01, -0.46], [-0.06, -0.47, -1.71]]}], "infrared_active_frequencies_cm-1": [35, 44, 48, 61, 64, 65, 71, 73, 74, 84, 84, 84, 95, 99, 100, 102, 107, 109, 115, 120, 233, 243, 259, 262, 270, 275, 289, 299, 698, 704, 712, 715, 720, 726, 729], "permittivity_that_each_adds": [0.03, 0.0, 0.0, 0.06, 0.01, 0.03, 0.01, 0.36, 0.26, 0.26, 0.15, 0.5, 0.44, 0.12, 0.04, 0.2, 0.69, 0.45, 0.18, 0.02, 0.0, 0.0, 0.01, 0.3, 0.26, 0.31, 0.0, 0.03, 0.08, 0.08, 0.09, 0.0, 0.0, 0.0, 0.01], "other_optical_frequencies_cm-1": [22, 25, 34, 34, 41, 46, 48, 49, 51, 53, 53, 55, 58, 65, 65, 68, 69, 71, 73, 74, 76, 76, 83, 85, 86, 91, 101, 103, 107, 107, 112, 114, 117, 119, 125, 125, 130, 231, 236, 239, 247, 252, 268, 271, 271, 286, 287, 301, 314, 697, 704, 708, 717, 720, 726, 726, 727, 729], "highest_polar_longitudinal_frequency_cm-1": 746}, "structure": {"cell": {"a": 12.77, "b": 9.143, "c": 6.795}, "sites": [["Cs", "4c", 0.0759, 0.25, 0.1497], ["Cs", "8d", 0.1468, 0.0057, 0.7], ["Sb", "4c", 0.3883, 0.25, 0.7735], ["O", "4c", 0.0054, 0.25, 0.5562], ["O", "4c", 0.2663, 0.25, 0.9309], ["O", "8d", 0.1102, 0.5798, 0.1173]], "relaxed_in": "r²SCAN+rVV10", "starting_structure": "a calculated one from the Materials Project"}, "ground_state": {"method": "r²SCAN+rVV10", "program": "dft", "energy_above_hull_meV_per_atom": 0, "magnetic_order": "none"}, "notes_on_the_results": {"notes": ["Of the 5.00 that the ions add to the mean permittivity, 0.69 comes from the vibration at 107 cm⁻¹ (kinetic energy 48% Cs, 34% Sb and 18% O), 0.50 from that at 84 cm⁻¹ (48% O, 35% Cs and 17% Sb) and 0.45 from that at 109 cm⁻¹ (57% O, 22% Cs and 21% Sb). The lowest vibration that adds 0.1 or more is at 73 cm⁻¹ (63% Cs, 26% O and 12% Sb), and adds 0.36. The polar vibrations' mean frequency, weighted by what each adds and taken over inverse squares, is 103 cm⁻¹. That leaves out those under 64 cm⁻¹, which together add only 0.10.", "The lowest optical vibration's kinetic energy is 67% Cs and 24% O, and the highest one's 85% O and 15% Sb.", "The structure's symmetry forbids piezoelectricity."]}, "run_times": {"this_property": ["r²SCAN+rVV10 finite-difference Γ-point phonons with their ground state (32 atoms, 12 k-points): 2.9 min on 16 vCPUs (AMD EPYC).", "r²SCAN DFPT permittivity and Born charges with their ground state (32 atoms, 12 k-points, further k-points of its own for the field's response): 37 s on 16 vCPUs (AMD EPYC).", "Together these used 56 vCPU-minutes."]}}